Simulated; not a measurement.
{"formula": "NbWCrMn", "space_group": "F-43m", "property": "Bader charges", "method": {"name": "r²SCAN, with Bader's analysis of the density", "program": "our DFT code", "known_error": "In our tests on over 100 crystals, our DFT code's and VASP's mean charges of an element differed by 0.01 e in the median, and by about 0.3 e at most, in perchlorates, where our DFT code's match a calculation with all the electrons."}, "notes": ["A Bader charge is not an oxidation state: in a salt it's usually smaller, and in an alloy it also counts how the atoms share the space.", "Our own script averages the atoms' charges, and gives any maximum of the density on a bond between two like atoms of a non-metal or metalloid to those atoms.", "Electrons between the atoms, as in an electride, count as an atom's unless the density has a maximum there.", "The values leave out spin–orbit coupling.", "The remaining notes are on the crystal's structure and ground state.", "r²SCAN puts the magnetic metals Cr, Fe and Co too low in energy beside many of their compounds, so one that has been made can seem unstable, most of all where that element is among its competing phases."], "values": {"mean_charges_e": {"Nb": 0.83, "W": -0.4, "Cr": 0.0, "Mn": -0.43}, "mean_basin_volumes_Å3": {"Nb": 13.4, "W": 17.6, "Cr": 11.7, "Mn": 12.7}}, "structure": {"cell": {"a": 6.056}, "sites": [["Nb", "4a", 0, 0, 0], ["W", "4b", 0.5, 0.5, 0.5], ["Cr", "4c", 0.25, 0.25, 0.25], ["Mn", "4d", 0.75, 0.75, 0.75]], "relaxed_in": "r²SCAN", "starting_structure": "a calculated one from the Alexandria database"}, "ground_state": {"method": "r²SCAN", "program": "our DFT code", "energy_above_hull_meV_per_atom": 152, "magnetic_order": "none"}, "run_times": {"this_property": ["Our DFT code, r²SCAN single point with Bader charges (4 atoms, 16×16×16 k-mesh): 20 s on 4 vCPUs (AMD EPYC)."]}}